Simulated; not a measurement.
{"formula": "SrLaCu2Si2", "space_group": "P-3m1", "property": "orbital make-up of the electronic states", "method": {"name": "r²SCAN, with Löwdin's projections of the states", "program": "our DFT code", "known_error": "In our tests on 61 crystals, our DFT code and VASP agreed within 0.05 eV on a centre and 1 point on a share nine times in ten, but another choice of orbitals often changes a share by 10 to 60% of itself, and typically moves a centre by 0.1 eV, or by 0.3 for an early metal's d and 0.7 for a metal's p."}, "notes": ["Our DFT code projects the states on free atoms' orbitals, made orthogonal by Löwdin's method, and our own script averages over energy, so counts and shares are approximate.", "A shell's centre is the mean energy of the middle 80% of its filled states, over all its element's atoms, and its marks are the means around their 10% and 90% points. Its count includes its share of the bonds, so a formally empty shell has one too.", "Energies are from the Fermi level, and states are counted down to −12 eV, or −17 for La 5d and Si 3p. A shell may have gaps between its marks, so its centre is a mean and needn't be a level. Weight in a distant band can pull a mark far out, and the centre too.", "Densities of states are of both spins, and are converged to about 5%, except beside narrow peaks and in dips. Those at the Fermi level are averaged over about 0.1 eV, so beside a steep edge they take in its tail.", "The rest of the states lies in shells that aren't named, such as most elements' outer s, or in no orbital, as between the atoms. Most metals' empty p shells aren't projected on, so their neighbours' counts and shares take in part of that weight.", "The empty d shell of Sr is projected on for the shares, and not for the counts.", "The d shells of Sr and La are wide enough to take in part of the neighbours' states, so their weight in the filled states and at the Fermi level can be too high.", "The f shell of La is empty in the free atom, so its count is mixed in from other states, and its weight in the filled states and at the Fermi level depends much on the projection."], "values": {"filled_shells": {"La 5d": {"electrons_per_atom": 2.1, "centre_eV": -2.39, "lower_mark_eV": -7.0, "upper_mark_eV": -0.4}, "La 4f": {"electrons_per_atom": 0.2, "centre_eV": -1.43, "lower_mark_eV": -4.4, "upper_mark_eV": -0.2}, "Cu 3d": {"electrons_per_atom": 9.7, "centre_eV": -3.11, "lower_mark_eV": -3.7, "upper_mark_eV": -2.4}, "Si 3p": {"electrons_per_atom": 3.6, "centre_eV": -1.87, "lower_mark_eV": -4.2, "upper_mark_eV": -0.3}}, "states_at_the_fermi_level_per_eV_per_atom": 0.3, "mean_states_per_eV_per_atom_in_ranges_from_the_fermi_level": {"−1.5 to 0 eV": 0.73, "−0.3 to 0 eV": 0.48, "0 to 0.3 eV": 0.34, "0 to 1.5 eV": 0.43}, "shares_at_the_fermi_level_percent": {"Si 3p": 52, "La 5d": 16, "Cu 3d": 12, "Sr 4d": 8, "La 4f": 3, "the rest": 9}, "states_at_the_fermi_level_per_eV_per_atom_of_its_element": {"Sr 4d": 0.15, "La 5d": 0.28, "La 4f": 0.057, "Cu 3d": 0.11, "Si 3p": 0.46}}, "structure": {"cell": {"a": 4.162, "c": 8.847}, "sites": [["Sr", "1a", 0, 0, 0], ["La", "1b", 0, 0, 0.5], ["Cu", "2d", "1/3", "2/3", 0.2575], ["Si", "2d", "1/3", "2/3", 0.7394]], "relaxed_in": "r²SCAN", "starting_structure": "a calculated one from the Alexandria database"}, "ground_state": {"method": "r²SCAN", "program": "our DFT code", "energy_above_hull_meV_per_atom": 9, "magnetic_order": "none"}, "notes_on_the_results": {"notes": ["Within 1.5 eV of the Fermi level the density of states, per eV and atom and averaged over about 0.1 eV, is highest (1.07) at −0.45 eV. It stays above half of that from −1.58 to −0.18 eV, which reaches beyond those 1.5 eV. Within 1.5 eV of the Fermi level it is lowest (0.29) at +0.05 eV."]}, "run_times": {"this_property": ["Our DFT code, r²SCAN single point with density of states, 2 runs (6 atoms, 400 k-points, 2,592-point k-mesh for the density of states): 9 to 13 s each on 16 vCPUs (AMD EPYC).", "Of these, the runs added for the analysis of the shells (methods run: r²SCAN) used 2.4 vCPU-minutes.", "Of these, the runs added for the analysis of the Fermi level (methods run: r²SCAN) used 3.5 vCPU-minutes.", "A calculation may also rest on runs that weren't added for it."]}}